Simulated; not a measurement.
{"material": "amorphous SiO₂/largely crystalline HfO₂ with an oxide layer of 75% Zr and 25% Hg", "family": "dipole layers between amorphous silica and largely crystalline hafnia", "design": {"dopant": "Zr", "codopant": "Hg", "share": 25}, "added_cations_1e14_per_cm2": {"Hg": 1.81, "Zr": 5.44}, "method": "Learned potentials made this structure. NEP89 quenched the two films, and PET-MAD relaxed them, and then, with every mass set to 25 u, melted the middle of the stack at 5000 K, held it at 3200 K for 4.5 ps, cooled it to 1400 K in 9 ps and then to 100 K, and relaxed it. r²SCAN at 500 eV (PAW, Γ point, dipole correction) then relaxed it for up to 12 steps, towards 0.12 eV/Å. Atoms tagged 0 stayed where the potentials put them, and those tagged 2 moved as one body. The undoped stacks' and crystalline oxides' values were calculated beforehand in the DFT code, with the same PAW files. A threshold shift is the vacuum step of a blank, which is the same stack with a layer of HfO₂, less this stack's.", "check_against_measurements": "This method missed its check: for six elements, differences between mean shifts were 0.32 V off, where 0.25 was allowed and predicting no change gives 0.44. That supports a large change's direction, and not its size. The other quantities are unchecked. No measured shift was compared for Hg. No measured shift was compared for Zr.", "limits": "There is no silicon channel, gate metal or fixed charge, and the layer was put at the interface by hand. The potentials have no explicit long-range electrostatics. PET-MAD's energies favour large dipoles more than r²SCAN's do, so it probably exaggerates differences between layers. The slab's free faces can set its gap. The melt's height is fixed by an assumed volume for each oxide, which the added thickness mostly repeats.", "note": "This is one small glass. Its step scatters from glass to glass by 0.6 to 1.2 V, depending on the layer, so only the mean of many is a prediction. A state's shares are as the DFT code divides it among the atoms, and another division would give other shares.", "zero_of_the_shifts": "The blank only adds HfO₂ to HfO₂, which should shift nothing, yet its vacuum step lies 0.26 ± 0.05 V from that of the stack with no layer, for an unknown cause. So the zero of these shifts is unsure by about that much, and those from the blank were mostly more negative than the measured ones.", "threshold_shift_of_all_cells_V": {"mean": -0.465, "standard_error": 0.078, "cells": 104, "mean_from_the_stack_with_no_layer": -0.166}, "r2SCAN": {"vacuum_step_hafnia_less_silica_eV": -0.95, "slab_gap_eV": 2.795, "highest_filled_state_shares": {"O": 0.95, "Si": 0.0, "Hf": 0.05, "Zr": 0.0, "Hg": 0.0}, "lowest_empty_state_shares": {"O": 0.44, "Si": 0.0, "Hf": 0.06, "Zr": 0.03, "Hg": 0.47}, "threshold_shift_V": 0.066, "largest_force_left_eV_per_angstrom": 0.079, "dopants": {"Hg": {"effective_coordination_number": 2.0, "oxygen_bond_angstrom": 1.982, "share_of_its_oxygens_on_Si": 0.25, "share_of_its_oxygens_on_Hf": 0.5}, "Zr": {"effective_coordination_number": 5.59, "oxygen_bond_angstrom": 2.095, "share_of_its_oxygens_on_Si": 0.31, "share_of_its_oxygens_on_Hf": 0.65}}, "Si_O_Si_bridges": 43, "oxygens_on_one_Si": 10, "O_O_bonds": 0}, "structure_from_the_learned_potentials": {"cell_angstrom": [10.5, 10.5, 29.0], "elements": "O Si O O O O Si O O O Si O O Si O O Si Si Si O O Si O O O Si Si O Si O O O Si O O Si Si O O Si O Si O Si O O O O Si Si O O Si O O Si O O Si O O O O O O O Si O O O Si O O O Hf O O O O O Hf O O Hf O O Hf O O O Hf O O O Hf O O O Hf O Hf O O O O O O O O O O O Hf O O Hf Hf Hf O O Hf O O Hf Hf Hf Hf Hf Hf Hf O O O Hf Hf Hf O O O O O O Hf O O O O O O Zr Hg Zr Hg O O Zr Zr O Zr O O O Zr O O O", "tags": "0100100010110011011101001011001101001001100010000001001000010111011011111122122211121122122121122121112221121222221121222221212221111111211112121111111111111111111111", "positions_angstrom": [[7.891, 5.193, 6.394], [7.922, 2.473, 11.322], [6.822, 0.282, 8.124], [1.609, 0.13, 8.074], [1.875, 1.852, 10.293], [0.536, 1.276, 5.953], [8.693, 3.921, 7.058], [8.406, 7.182, 8.095], [2.851, 8.773, 12.616], [0.491, 7.145, 7.988], [8.299, 5.07, 9.908], [8.004, 1.848, 9.833], [2.058, 3.404, 5.444], [9.74, 7.282, 9.034], [9.477, 6.191, 10.194], [6.744, 8.479, 9.919], [4.563, 2.6, 8.332], [1.85, 8.561, 11.34], [2.124, 4.977, 11.76], [6.901, 5.769, 9.54], [5.439, 8.671, 7.827], [10.138, 10.149, 10.319], [3.94, 5.146, 5.305], [1.858, 6.798, 5.714], [2.461, 5.49, 10.228], [4.308, 0.776, 6.004], [6.201, 6.987, 10.344], [1.113, 9.967, 10.998], [6.03, 9.64, 8.978], [7.02, 7.79, 5.921], [5.748, 10.141, 12.946], [3.927, 1.218, 11.945], [7.302, 1.797, 8.39], [9.8, 8.798, 9.53], [4.41, 7.724, 5.559], [0.564, 7.515, 6.391], [2.688, 5.317, 14.661], [9.622, 7.086, 5.763], [4.414, 2.258, 5.255], [3.198, 2.335, 11.057], [9.092, 10.269, 11.531], [1.221, 1.483, 8.876], [6.127, 2.892, 8.43], [3.434, 6.524, 6.041], [0.583, 4.597, 12.065], [3.928, 3.719, 7.378], [5.436, 10.142, 5.646], [4.317, 1.161, 7.596], [8.194, 6.815, 6.515], [3.628, 3.622, 5.789], [8.135, 2.38, 7.106], [0.722, 7.67, 12.175], [0.884, 2.815, 6.373], [3.536, 6.479, 7.651], [10.241, 0.973, 9.364], [1.424, 10.497, 6.452], [8.848, 4.271, 8.619], [2.868, 0.084, 5.716], [5.616, 8.594, 6.21], [8.023, 4.091, 11.155], [0.703, 9.109, 6.134], [6.44, 6.642, 11.901], [2.938, 3.587, 12.012], [5.325, 0.012, 10.182], [10.112, 3.799, 6.285], [4.131, 2.793, 9.839], [3.215, 6.671, 9.328], [1.507, 2.741, 7.889], [4.655, 6.857, 9.976], [3.985, 4.506, 15.116], [5.418, 0.627, 11.712], [2.394, 7.989, 9.899], [1.614, 0.716, 17.958], [7.824, 8.922, 19.168], [10.077, 0.594, 22.215], [8.329, 9.978, 21.928], [9.938, 0.846, 20.1], [6.577, 9.656, 23.74], [8.328, 7.254, 21.736], [8.325, 2.005, 21.729], [9.779, 5.404, 16.591], [7.887, 1.254, 17.881], [6.261, 9.477, 16.43], [4.826, 8.509, 23.318], [10.141, 5.864, 20.153], [4.758, 3.652, 18.086], [1.326, 8.51, 23.321], [1.325, 4.732, 21.931], [2.843, 7.994, 18.586], [4.826, 9.979, 21.926], [8.326, 3.256, 23.315], [6.666, 3.345, 19.695], [8.327, 4.73, 21.929], [1.027, 5.472, 17.695], [8.76, 7.249, 19.398], [3.078, 1.963, 23.685], [3.081, 7.214, 23.693], [8.318, 9.289, 14.124], [6.576, 5.843, 22.22], [3.114, 0.62, 20.061], [1.286, 0.866, 15.85], [10.201, 1.912, 16.387], [4.824, 4.731, 21.93], [6.573, 7.215, 23.688], [6.575, 1.964, 23.683], [3.099, 5.853, 20.104], [9.124, 4.182, 15.101], [4.822, 7.256, 21.733], [10.496, 7.006, 15.685], [4.824, 2.005, 21.729], [10.073, 1.962, 23.688], [1.326, 9.98, 21.928], [3.076, 0.594, 22.214], [1.323, 7.258, 21.739], [2.658, 5.87, 13.064], [8.513, 2.318, 19.533], [8.328, 8.508, 23.319], [4.63, 2.943, 16.201], [3.075, 9.656, 23.741], [1.323, 2.007, 21.731], [4.825, 3.256, 23.315], [10.078, 9.655, 23.744], [10.074, 7.213, 23.697], [1.359, 4.83, 19.586], [10.076, 5.846, 22.223], [1.255, 1.679, 19.638], [1.324, 3.258, 23.317], [6.578, 0.592, 22.213], [3.075, 5.846, 22.222], [6.602, 10.176, 18.401], [4.767, 0.976, 17.998], [2.657, 3.191, 19.599], [6.473, 0.871, 20.087], [6.637, 4.78, 18.217], [4.644, 7.104, 19.492], [4.791, 2.273, 19.591], [6.575, 4.404, 23.743], [6.566, 6.166, 19.973], [0.687, 1.717, 13.894], [10.499, 3.266, 19.552], [5.252, 6.314, 17.762], [10.076, 4.403, 23.745], [1.366, 7.601, 17.227], [3.074, 4.404, 23.745], [6.509, 1.858, 11.864], [1.3, 4.49, 14.848], [8.325, 1.167, 14.639], [5.015, 9.046, 19.082], [10.356, 7.945, 18.392], [10.454, 3.53, 13.635], [7.425, 7.856, 13.074], [1.554, 8.036, 13.978], [5.892, 7.141, 15.786], [6.067, 1.684, 15.541], [8.598, 3.762, 17.936], [8.157, 2.518, 16.234], [9.657, 0.312, 13.372], [2.594, 6.805, 15.388], [3.28, 9.994, 18.227], [8.248, 6.238, 17.682], [3.0, 1.831, 15.833], [9.128, 2.25, 12.395], [6.651, 10.451, 14.734], [2.155, 9.364, 16.448], [6.598, 3.992, 16.339], [0.618, 9.777, 14.428]]}, "structure_after_r2SCAN": {"cell_angstrom": [10.5, 10.5, 29.0], "elements": "O Si O O O O Si O O O Si O O Si O O Si Si Si O O Si O O O Si Si O Si O O O Si O O Si Si O O Si O Si O Si O O O O Si Si O O Si O O Si O O Si O O O O O O O Si O O O Si O O O Hf O O O O O Hf O O Hf O O Hf O O O Hf O O O Hf O O O Hf O Hf O O O O O O O O O O O Hf O O Hf Hf Hf O O Hf O O Hf Hf Hf Hf Hf Hf Hf O O O Hf Hf Hf O O O O O O Hf O O O O O O Zr Hg Zr Hg O O Zr Zr O Zr O O O Zr O O O", "tags": "0100100010110011011101001011001101001001100010000001001000010111011011111122122211121122122121122121112221121222221121222221212221111111211112121111111111111111111111", "positions_angstrom": [[7.891, 5.193, 6.394], [7.982, 2.482, 11.296], [6.822, 0.282, 8.124], [1.609, 0.13, 8.074], [1.894, 1.796, 10.298], [0.536, 1.276, 5.953], [8.693, 3.921, 7.058], [8.406, 7.182, 8.095], [2.915, 8.89, 12.455], [0.491, 7.145, 7.988], [8.246, 5.08, 9.881], [8.0, 1.856, 9.817], [2.058, 3.404, 5.444], [9.74, 7.282, 9.034], [9.413, 6.217, 10.205], [6.746, 8.491, 9.915], [4.563, 2.6, 8.332], [1.841, 8.64, 11.265], [2.118, 5.058, 11.682], [6.846, 5.768, 9.464], [5.439, 8.671, 7.827], [10.047, 10.188, 10.198], [3.94, 5.146, 5.305], [1.858, 6.798, 5.714], [2.417, 5.574, 10.157], [4.308, 0.776, 6.004], [6.182, 6.987, 10.298], [0.953, 10.019, 11.051], [6.03, 9.64, 8.978], [7.02, 7.79, 5.921], [5.757, 10.025, 12.78], [3.999, 1.309, 11.957], [7.302, 1.797, 8.39], [9.808, 8.816, 9.446], [4.41, 7.724, 5.559], [0.564, 7.515, 6.391], [2.847, 5.358, 14.52], [9.622, 7.086, 5.763], [4.414, 2.258, 5.255], [3.195, 2.364, 11.052], [8.949, 10.331, 11.345], [1.221, 1.483, 8.876], [6.127, 2.892, 8.43], [3.434, 6.524, 6.041], [0.593, 4.684, 12.025], [3.928, 3.719, 7.378], [5.436, 10.142, 5.646], [4.317, 1.161, 7.596], [8.194, 6.815, 6.515], [3.628, 3.622, 5.789], [8.135, 2.38, 7.106], [0.793, 7.698, 12.123], [0.884, 2.815, 6.373], [3.536, 6.479, 7.651], [10.213, 1.016, 9.278], [1.424, 10.497, 6.452], [8.848, 4.271, 8.619], [2.868, 0.084, 5.716], [5.616, 8.594, 6.21], [7.929, 4.098, 11.12], [0.703, 9.109, 6.134], [6.528, 6.653, 11.838], [2.909, 3.654, 11.94], [5.291, 0.049, 10.127], [10.112, 3.799, 6.285], [4.12, 2.813, 9.83], [3.198, 6.746, 9.29], [1.507, 2.741, 7.889], [4.618, 6.922, 10.0], [4.124, 4.469, 14.854], [5.434, 0.627, 11.653], [2.375, 8.097, 9.811], [1.754, 0.779, 17.546], [8.014, 8.998, 18.793], [10.27, 0.656, 21.838], [8.523, 10.04, 21.551], [10.14, 0.916, 19.719], [6.771, 9.718, 23.362], [8.522, 7.316, 21.359], [8.518, 2.067, 21.351], [9.999, 5.49, 16.266], [8.201, 1.352, 17.529], [6.64, 9.588, 15.998], [5.02, 8.57, 22.94], [10.308, 5.894, 19.773], [4.954, 3.723, 17.761], [1.519, 8.572, 22.943], [1.519, 4.794, 21.553], [3.008, 8.177, 18.408], [5.02, 10.041, 21.548], [8.519, 3.318, 22.937], [6.883, 3.394, 19.34], [8.521, 4.791, 21.551], [1.251, 5.584, 17.412], [8.934, 7.311, 19.065], [3.271, 2.025, 23.307], [3.275, 7.276, 23.316], [8.59, 9.328, 13.801], [6.77, 5.905, 21.842], [3.33, 0.684, 19.654], [1.527, 0.977, 15.459], [10.527, 2.295, 15.806], [5.018, 4.793, 21.552], [6.767, 7.277, 23.31], [6.769, 2.026, 23.305], [3.303, 5.919, 19.72], [9.206, 4.357, 14.8], [5.016, 7.318, 21.356], [10.741, 7.128, 15.416], [5.018, 2.067, 21.351], [10.266, 2.024, 23.31], [1.519, 10.042, 21.55], [3.27, 0.656, 21.836], [1.517, 7.32, 21.361], [2.739, 5.951, 12.945], [8.773, 2.436, 19.193], [8.521, 8.57, 22.942], [4.887, 2.948, 15.894], [3.269, 9.718, 23.363], [1.516, 2.069, 21.353], [5.018, 3.318, 22.937], [10.272, 9.716, 23.366], [10.267, 7.274, 23.319], [1.557, 4.871, 19.26], [10.269, 5.908, 21.845], [1.463, 1.71, 19.266], [1.518, 3.32, 22.939], [6.772, 0.654, 21.835], [3.269, 5.908, 21.844], [6.878, 10.341, 18.071], [5.02, 1.086, 17.605], [2.863, 3.234, 19.242], [6.649, 0.918, 19.723], [6.842, 4.818, 17.884], [4.802, 7.203, 19.199], [4.961, 2.351, 19.24], [6.769, 4.466, 23.365], [6.736, 6.266, 19.573], [1.02, 1.701, 13.478], [10.72, 3.31, 19.147], [5.288, 6.251, 17.406], [10.269, 4.465, 23.367], [1.593, 7.661, 17.038], [3.268, 4.466, 23.367], [6.639, 1.756, 11.943], [1.428, 4.585, 14.758], [8.682, 1.198, 14.376], [5.275, 9.074, 18.499], [10.532, 8.034, 18.103], [10.641, 3.492, 13.567], [7.744, 7.898, 12.729], [1.733, 8.078, 13.901], [6.046, 7.694, 16.263], [6.373, 1.744, 15.19], [8.813, 3.878, 17.592], [8.367, 2.637, 15.877], [9.953, 0.324, 13.037], [2.835, 6.826, 15.27], [3.499, 10.105, 17.813], [8.417, 6.335, 17.316], [3.305, 1.764, 15.47], [9.315, 2.302, 12.203], [6.963, 10.573, 14.282], [2.468, 9.351, 16.114], [6.783, 4.024, 16.026], [0.783, 9.837, 14.273]]}, "run_times": ["melt and quench of 2 cells with the learned potential PET-MAD, 64 runs (166 atoms): 2,075 to 6,027 s each on 4 vCPUs (AMD EPYC, Intel Xeon).", "r²SCAN relaxation, 120 runs (166 atoms): 161 to 1,134 s each on 16 vCPUs (AMD EPYC, Intel Xeon).", "HSE06 single point, 3 runs (166 atoms): 475 to 554 s each on 16 vCPUs (AMD EPYC)."]}